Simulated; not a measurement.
{"formula": "Co3InSn5", "space_group": "P6/mmm", "property": "orbital make-up of the electronic states", "method": {"name": "r²SCAN, with Löwdin's projections of the states", "program": "our DFT code", "known_error": "In our tests on 61 crystals, our DFT code and VASP agreed within 0.05 eV on a centre and 1 point on a share nine times in ten, but another choice of orbitals often changes a share by 10 to 60% of itself, and typically moves a centre by 0.1 eV, or by 0.3 for an early metal's d and 0.7 for a metal's p."}, "notes": ["Our DFT code projects the states on free atoms' orbitals, made orthogonal by Löwdin's method, and our own script averages over energy, so counts and shares are approximate.", "A shell's centre is the mean energy of the middle 80% of its filled states, over all its element's atoms, and its marks are the means around their 10% and 90% points. Its count includes its share of the bonds, so a formally empty shell has one too.", "Energies are from the Fermi level, and states are counted down to −12 eV, or −17 for In 5s, In 5p, Sn 5s and Sn 5p. A shell may have gaps between its marks, so its centre is a mean and needn't be a level. Weight in a distant band can pull a mark far out, and the centre too.", "Densities of states are of both spins, and are converged to about 5%, except beside narrow peaks and in dips. Those at the Fermi level are averaged over about 0.1 eV, so beside a steep edge they take in its tail.", "The rest of the states lies in shells that aren't named, such as most elements' outer s, or in no orbital, as between the atoms. Most metals' empty p shells aren't projected on, so their neighbours' counts and shares take in part of that weight.", "These states are calculated without spin–orbit coupling, which would split In 5p and Sn 5p.", "The remaining notes are on the crystal's structure and ground state.", "r²SCAN puts the magnetic metals Cr, Fe and Co too low in energy beside many of their compounds, so one that has been made can seem unstable, most of all where that element is among its competing phases. r²SCAN puts grey tin, the reference for Sn, about 0.1 eV per atom too far below white tin, the metal (against the real difference in Mehl et al., arXiv:2010.07168). So a metal's formation energy can be about 0.1 eV too high for each Sn atom, as our fit to measured intermetallics also finds, with a wide scatter. That changes its energy above the hull only where elemental Sn is a competing phase.", "r²SCAN can give a metal moments that are too large, or that the real one lacks, and can choose the wrong order."], "caution": "The crystal's structure or ground state is in some doubt; see the notes after the results.", "structure": {"cell": {"a": 5.244, "c": 7.778}, "sites": [["Co", "3f", 0.5, 0, 0], ["In", "1b", 0, 0, 0.5], ["Sn", "1a", 0, 0, 0], ["Sn", "4h", "1/3", "2/3", 0.282]], "relaxed_in": "r²SCAN", "starting_structure": "a calculated one from the Open Quantum Materials Database"}, "values": {"filled_shells": {"Co 3d": {"electrons_per_atom": 7.9, "centre_eV": -2.06, "lower_mark_eV": -3.8, "upper_mark_eV": -0.7}, "In 5s": {"electrons_per_atom": 1.6, "centre_eV": -4.35, "lower_mark_eV": -7.5, "upper_mark_eV": -1.6}, "In 5p": {"electrons_per_atom": 1.4, "centre_eV": -4.1, "lower_mark_eV": -9.8, "upper_mark_eV": -0.3}, "Sn 5s": {"electrons_per_atom": 1.5, "centre_eV": -7.48, "lower_mark_eV": -10.3, "upper_mark_eV": -2.6}, "Sn 5p": {"electrons_per_atom": 2.6, "centre_eV": -3.6, "lower_mark_eV": -8.0, "upper_mark_eV": -1.0}}, "states_at_the_fermi_level_per_eV_per_atom": 0.62, "mean_states_per_eV_per_atom_in_ranges_from_the_fermi_level": {"−1.5 to 0 eV": 0.89, "−0.3 to 0 eV": 0.58, "0 to 0.3 eV": 0.67, "0 to 1.5 eV": 0.64}, "shares_at_the_fermi_level_percent": {"Co 3d": 45, "Sn 5p": 28, "In 5p": 12, "Sn 5s": 9, "In 5s": 1, "the rest": 4}, "states_at_the_fermi_level_per_eV_per_atom_of_its_element": {"Co 3d": 0.85, "In 5s": 0.065, "In 5p": 0.68, "Sn 5s": 0.1, "Sn 5p": 0.32}}, "ground_state": {"method": "r²SCAN", "program": "our DFT code", "energy_above_hull_meV_per_atom": 147, "magnetic_order": "ferrimagnetic"}, "notes_on_the_results": {"notes": ["Within 1.5 eV of the Fermi level the density of states, per eV and atom and averaged over about 0.1 eV, is highest (1.53) at −0.95 eV. Within 1.5 eV of the Fermi level it is lowest (0.45) at −0.60 eV.", "The remaining notes are on the crystal's structure and ground state.", "In its magnetic order, a distortion strains the crystal by up to 2.0% and shifts atoms by up to 0.03 Å, which is averaged out in the structure that is given."]}, "run_times": {"this_property": ["Our DFT code, r²SCAN single point with density of states (9 atoms, 320 k-points, 2,025-point k-mesh for the density of states, spin-polarised): 2.0 min on 16 vCPUs (Intel Xeon)."]}}